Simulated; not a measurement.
{"formula": "C24H22Cl6N6O4Zn", "space_group": "C2", "property": "effective masses", "method": {"name": "r²SCAN+rVV10 without spin–orbit coupling or phonons, as the bare bands' conductivity masses, averaged over each edge's carriers at 300 K", "program": "The DFT code and BoltzTraP2 26.3.1"}, "notes": ["A carrier's mass is the harmonic mean over directions.", "The distance to the next band is the least at one k-point, among the states within 0.1 eV of the edge.", "A density-of-states mass gives the effective density of states at 300 K, and can lie under the conductivity mass where a band isn't parabolic.", "Values are capped at 50 mₑ. A heavier mass is only rough, and the interpolation's noise can make it far too light.", "Coordinates of k are in the reciprocal axes of the conventional cell.", "The remaining notes are on the crystal's structure and ground state.", "In a crystal of molecules, the gap in r²SCAN+rVV10 was typically 35 to 45% narrower than by G₀W₀ in our tests."], "caution": "Some of these results are doubtful; see the notes after them.", "values": {"electron_mass_mₑ": 20, "electron_masses_by_direction_mₑ": {"along b": 7.3, "at 8° from c": "over 50", "at 8° from the normal to the bc plane": "over 50"}, "electron_density_of_states_mass_mₑ": 15, "effective_density_of_conduction_states_at_300_K_per_cm3": 1.5e+21, "conduction_bottom_at": "Γ", "distance_to_the_next_conduction_band_eV": 0.0, "hole_mass_mₑ": 29, "hole_masses_by_direction_mₑ": {"along b": 14, "at 14° from a": 44, "at 14° from the normal to the ab plane": "over 50"}, "hole_density_of_states_mass_mₑ": 16, "effective_density_of_valence_states_at_300_K_per_cm3": 1.5e+21, "valence_top_at": "near k = (0.5, 0.33, 0)", "distance_to_the_next_valence_band_eV": 0.02}, "structure": {"cell": {"a": 16.583, "b": 5.418, "c": 16.258, "beta": 105.28}, "sites": [["Zn", "2a", 0, 0.0062, 0], ["C", "4c", 0.0441, 0.4771, 0.709], ["C", "4c", 0.0857, 0.7276, 0.7125], ["C", "4c", 0.1261, 0.4311, 0.0039], ["C", "4c", 0.133, 0.1432, 0.9174], ["C", "4c", 0.1371, 0.0324, 0.3481], ["C", "4c", 0.1567, 0.8424, 0.4069], ["C", "4c", 0.1876, 0.4488, 0.7652], ["C", "4c", 0.1877, 0.0725, 0.2935], ["C", "4c", 0.2262, 0.6941, 0.4133], ["C", "4c", 0.224, 0.2398, 0.6414], ["C", "4c", 0.2358, 0.3398, 0.8514], ["C", "4c", 0.2415, 0.4276, 0.7023], ["O", "4c", 0.1133, 0.3097, 0.7349], ["O", "4c", 0.1626, 0.6921, 0.7764], ["N", "4c", 0.0946, 0.2042, 0.9769], ["N", "4c", 0.1806, 0.5121, 0.9645], ["N", "4c", 0.184, 0.3261, 0.9097], ["H", "4c", 0.0055, 0.4643, 0.7539], ["H", "4c", 0.0079, 0.4289, 0.6446], ["H", "4c", 0.0516, 0.8758, 0.7334], ["H", "4c", 0.0829, 0.1473, 0.3437], ["H", "4c", 0.0982, 0.7754, 0.6515], ["H", "4c", 0.1064, 0.5366, 0.0515], ["H", "4c", 0.1264, -0.0277, 0.8822], ["H", "4c", 0.1699, 0.1247, 0.638], ["H", "4c", 0.2089, 0.9496, 0.12], ["H", "4c", 0.2404, 0.5458, 0.4594], ["H", "4c", 0.2454, 0.6529, 0.1599], ["Cl", "4c", 0.0345, 0.7923, 0.1237], ["Cl", "4c", 0.0933, 0.7937, 0.4754], ["Cl", "4c", 0.1567, 0.3086, 0.2204]], "relaxed_in": "r²SCAN+rVV10", "starting_structure": "a measured one from the Crystallography Open Database"}, "ground_state": {"method": "r²SCAN+rVV10", "program": "dft", "energy_above_hull_meV_per_atom": 336, "magnetic_order": "none"}, "notes_on_the_results": {"notes": ["Electrons, whose edge lies at Γ: 7.33 mₑ along b, 91 at 8° from c and 270 at 8° from the normal to the bc plane, with a harmonic mean of 19.9. Their density-of-states mass, with all bands and valleys, is 15.1 mₑ. At the edge's own wavevector, the next band lies 0.03 eV higher. Among the states within 0.1 eV of the edge, that vertical distance falls to zero.", "Holes, whose edge lies at a point near k = (0.5, 0.33, 0): 14.5 mₑ along b, 44.0 at 14° from a and 91 at 14° from the normal to the ab plane, with a harmonic mean of 29.3. Their density-of-states mass, with all bands and valleys, is 15.5 mₑ. At the edge's own wavevector, the next band lies 0.07 eV lower. Among the states within 0.1 eV of the edge, that vertical distance falls to about 0.02 eV.", "HSE06 puts the conduction bottom near k = (0.6, 0.33, 0.27), so the electrons' masses may differ from these.", "HSE06 puts the valence top near k = (0.6, 0.33, 0.27), so the holes' masses may differ from these."], "on_the_method": {"known_error": "We have no test on crystals of molecules or on bands as narrow as its electrons' and holes', whose masses depend strongly on the functional, and whose real carriers often hop as small polarons."}}, "run_times": {"this_property": ["r²SCAN+rVV10 single point with band energies, 6 runs (63 atoms, 25 k-points): from 23 s (bands at 2 k-points) to 8.5 min (bands at 320 k-points) on 16 vCPUs (Intel Xeon), summing to 17 min.", "BoltzTraP2, band interpolation and Boltzmann transport (63 atoms, 15 bands, 224 irreducible k-points): 6 s on 4 vCPUs (AMD EPYC).", "Together these used 4.6 vCPU-hours."]}}